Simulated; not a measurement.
{"formula": "K2AgSb", "space_group": "Cmcm", "property": "band gap", "method": {"name": "HSE06, without phonons or spin–orbit coupling, but for the values that name the coupling", "program": "dft", "known_error": "In our tests on 80 compounds of Cu or Ag, HSE06 missed the measured gap by 0.35 eV on average, and was usually too narrow."}, "notes": ["The change that spin–orbit coupling makes to the gap is from HSE06 made self-consistent with it.", "Coordinates of k are in the reciprocal axes of the conventional cell."], "structure": {"cell": {"a": 10.384, "b": 8.28, "c": 6.201}, "sites": [["K", "8g", 0.1718, 0.3523, 0.25], ["Ag", "4a", 0, 0, 0], ["Sb", "4c", 0, 0.7338, 0.25]], "relaxed_in": "r²SCAN+rVV10", "starting_structure": "a calculated one from the Open Quantum Materials Database"}, "values": {"band_gap_eV": 1.69, "gap_type": "indirect", "valence_top_at": "zone-boundary point k = (1, 0, 0)", "conduction_bottom_at": "Γ", "least_direct_gap_eV": 1.95, "least_direct_gap_at": "Γ", "band_gap_with_spin_orbit_eV": 1.67, "least_direct_gap_with_spin_orbit_eV": 1.91}, "ground_state": {"method": "r²SCAN+rVV10", "program": "dft", "energy_above_hull_meV_per_atom": 0, "band_gap_eV": 1.4, "band_gap_with_spin_orbit_eV": 1.37, "magnetic_order": "none"}, "run_times": {"this_property": ["HSE06 single point with band energies, 2 runs (8 atoms): 14 s (3×3×3 k-mesh, bands at 1 k-point) and 42 s (64 k-points, bands at 2 k-points) on 16 vCPUs (Intel Xeon).", "HSE06+SOC single point with band energies (8 atoms, 3×3×3 k-mesh, bands at 1 k-point): 80 s on 16 vCPUs (Intel Xeon).", "Together these used 36 vCPU-minutes."]}}